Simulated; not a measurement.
{"formula": "C10H6O6", "space_group": "C2/c", "property": "relaxed structure and formation energy", "method": {"name": "r²SCAN+rVV10", "program": "dft", "known_error": "On molecular and organic crystals with hydrogen in our tests, none with a Hubbard U, it put 14 formation energies 0.1 eV per atom below their measured enthalpies, and made volumes 5% too small, on average. Its competing phases and elements may have used any of our builds. Put on one zero, their energies agreed within 0.13 meV per atom in nine of ten, but about one magnetic run in fifty ended in another state."}, "notes": ["The hull is built from a list of measured and predicted phases of these elements, in the same method. Most of those were relaxed by a learned potential and then loosely by DFT, which in a few left the potential's cell as it was.", "The formation energy leaves out zero-point energy, which matters with so much hydrogen.", "The cohesive energy is relative to free atoms, and not to free molecules.", "An organic compound can lie far above the hull and still keep, since its bonds change only over high barriers.", "The groups are judged by their atoms' distances, and leave out bonds to metals.", "A label such as C1 counts that element's sites, in the structure's order.", "The formation energy is relative to graphite, H₂ molecules and O₂ molecules.", "Our list of phases has no other structure of this formula, so none was compared.", "In a crystal of molecules, the gap in r²SCAN+rVV10 was typically 35 to 45% narrower than by G₀W₀ in our tests."], "structure": {"cell": {"a": 12.853, "b": 6.595, "c": 10.053, "beta": 96.89}, "sites": [["C", "8f", 0.0457, 0.0762, 0.2158], ["C", "8f", 0.0529, 0.2615, 0.5893], ["C", "8f", 0.0921, 0.066, 0.6411], ["C", "8f", 0.1861, 0.0237, 0.1064], ["C", "8f", 0.1899, 0.2129, 0.1588], ["H", "8f", 0.0643, 0.4394, 0.9392], ["H", "8f", 0.2417, 0.0471, 0.5488], ["H", "8f", 0.2439, 0.3374, 0.1578], ["O", "8f", 0.0428, 0.3095, 0.8898], ["O", "8f", 0.1048, 0.2479, 0.2248], ["O", "8f", 0.1074, 0.3693, 0.5246]], "relaxed_in": "r²SCAN+rVV10", "before_relaxation": {"source": "a measured one from the Crystallography Open Database", "space_group": "C2/c", "cell": {"a": 13.226, "b": 6.747, "c": 10.358, "beta": 94.47}, "sites": [["C", "8f", 0.0459, 0.0577, 0.2159], ["C", "8f", 0.0512, 0.2656, 0.5872], ["C", "8f", 0.0902, 0.0753, 0.6386], ["C", "8f", 0.1832, 0.0118, 0.1063], ["C", "8f", 0.1885, 0.1887, 0.1631], ["H", "8f", 0.061, 0.432, 0.935], ["H", "8f", 0.2317, 0.05, 0.5527], ["H", "8f", 0.2353, 0.289, 0.164], ["O", "8f", 0.0416, 0.3089, 0.8924], ["O", "8f", 0.1051, 0.2226, 0.2314], ["O", "8f", 0.1053, 0.3718, 0.5252]]}}, "values": {"formation_energy_eV_per_atom": -0.47, "energy_above_hull_meV_per_atom": 250, "cohesive_energy_eV_per_atom": 5.39, "band_gap_eV": 2.51, "gap_is_direct": false, "least_direct_gap_eV": 2.52, "density_g_per_cm3": 1.74, "volume_Å3_per_atom": 9.61, "magnetic_order": "none", "covalent_groups_of_non_metals_per_formula_unit": {"C10H6O6": 1}, "dimensions_of_bonding": 0, "is_polar": false, "nearest_neighbours_Å": {"H–O": 1.01, "C–H": 1.08, "C–O": 1.24, "C–C": 1.35}, "neighbours": {"C1": "1 O at 1.36 Å and 2 C at 1.38 and 1.43 Å", "C2": "2 O at 1.24 and 1.31 Å (123° apart) and 1 C at 1.46 Å", "C3": "3 C (1 at 1.38, 1 at 1.43 and 1 at 1.46 Å)", "C4": "1 H at 1.08 Å and 2 C at 1.35 and 1.43 Å (C–C–C 106°)", "C5": "1 H at 1.08 Å, 1 C at 1.35 Å and 1 O at 1.36 Å (C–C–O 111°)", "H1": "1 O at 1.01 Å, facing 1 O at 1.59 Å (O–H···O 174°)", "H2 and H3": "1 C at 1.08 Å", "O1": "1 H at 1.01 Å and 1 C at 1.31 Å", "O2": "2 C at 1.36 Å (107° apart)", "O3": "1 C at 1.24 Å"}, "lowest_mixture_of_other_formulas": [{"formula": "H2O", "space_group": "R-3", "share_of_atoms": 0.409, "formation_energy_eV_per_atom": -1.067, "structure_is_from": "the Materials Project"}, {"formula": "C", "share_of_atoms": 0.386}, {"formula": "CO2", "space_group": "Pa-3", "share_of_atoms": 0.204, "formation_energy_eV_per_atom": -1.384, "structure_is_from": "the Materials Project"}], "energy_above_that_mixture_meV_per_atom": 250}, "measured": ["Measured at 296 K: a = 13.226 Å, b = 6.747 Å, c = 10.358 Å and β = 94.47° (Mulay et al., Journal of Materials Chemistry C, 2018; COD 7237425). The relaxed volume is 8.2% smaller. In the measured cell, the relaxed fractional coordinates put every atom but H within 0.19 Å of its measured place, and every H within 0.36 Å. A measured place of H is often rough, above all where it was found with X-rays, which hardly see H and put it too near the atom that it is bonded to.", "Measured: volume 10.47 Å³/atom (296 K, diffraction)."], "notes_on_the_results": {"notes": ["DFT reaches this structure both by itself and after a learned potential has taken the relaxation's first steps. No distortion of lower symmetry was looked for, except any that an order of spins or orbitals brings, so the crystal may be unstable against one.", "Its volume ends 8% smaller than in the measured structure from which it began. The calculation leaves out thermal and zero-point expansion.", "The strongest bonds, judged by their lengths, form separate C₁₀H₆O₆ groups, and the shortest contact between those is H–O at 1.59 Å. Between atoms other than H it is O–O at 2.60 Å.", "No moments survive from a start with parallel spins.", "The band gap is indirect, from Γ to a point near k = (0, 0.26, 0). At their nearest, the two edges' k-points lie 0.25 Å⁻¹ apart. The least direct gap lies at a point near k = (0, 0.25, 0). Here k is in the reciprocal axes of the conventional cell."]}, "run_times": {"relaxation_and_ground_state": ["The learned potential PET-MAD, first guess at the structure, which DFT may not use (44 atoms): 17 s on 4 vCPUs (AMD EPYC).", "r²SCAN+rVV10 single point, 2 runs (44 atoms, 24 k-points, spin-polarised): 9 to 10 s each on 16 vCPUs (AMD EPYC).", "r²SCAN+rVV10 relaxation, 4 runs (44 atoms): from 9 s (96 k-points, 2 steps) to 29 s (24 k-points, 17 steps) on 16 vCPUs (AMD EPYC), summing to 66 s.", "r²SCAN+rVV10 single point with band energies, 2 runs (44 atoms, 24 k-points): 7 s (bands at 15 k-points) and 13 s (bands at 43 k-points) on 16 vCPUs (AMD EPYC).", "Together these used 29 vCPU-minutes."]}}